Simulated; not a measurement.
{"material": "amorphous Si₅₅Al₃₄Mg₁₁ oxide", "family": "silicate glasses and oxynitrides", "design": {"base": "Si", "second": "Al", "second_percent": 34, "third": "Mg", "third_percent": 11, "fourth": null, "fourth_percent": 0, "nitrogen": 0}, "nominal_atomic_percent": {"Al": 12.5, "Mg": 4.04, "O": 63.24, "Si": 20.22}, "method": "One cell of this glass, which learned potentials quenched from the melt and DFT then relaxed. One cell's values scatter about the glass's. Springs kept the hot anions from pairing. So fast a quench leaves more disorder than a real glass has, and the composition may really crystallise or unmix. VASP then calculated the cells in r²SCAN+rVV10 at one k-point, without spin. A cell counts as relaxed if no force is over 0.15 eV/Å. A learned potential proposes how the ions follow a strain or a field, and directions in which it slides are pinned. That can leave one cell's modulus a fifth too high. The moduli are Voigt's averages, an upper bound. Neighbours are counted within 1.32 times the cation's usual distance to its three nearest anions, and their means are over the cations. The mean bond length averages each kind of bond's median. The formation energy is from the elements' crystals and molecules, whose runs had their own cutoff and k-meshes, with no correction. The electrons' responses are plain r²SCAN's. The spectrum is of independent electrons on a finer mesh, with the empty bands raised by HSE06's shift. Tauc's line is fitted where α is 30,000 to 200,000 per cm, and no gap is given where it ends well below the cells' lowest transitions. The index is at 633 nm, from ε∞ in a finite field, with that spectrum's dispersion.", "check_against_measurements": {"summary": "Against measurements on dense films and bulk glasses of oxides and oxynitrides, this method's mean error, and its root-mean-square error in a change, were: density 1% low and 5% (45 cases); Young's modulus 18% low and 21% (29 cases); index 1% high and 3% (34 cases); dielectric constant κ 3% low and 37% (76 cases); Tauc gap 13% low and 23% (31 cases, and 1 with no value). Over amorphous materials of all sorts, they were 1% high and 2% for 50 bond lengths, and 1% high and 13% for 53 coordination numbers. No formation energy or thermal conductivity was compared.", "properties": {"density": {"bar": "met", "least_change_taken_as_resolved": "12%"}, "Young's modulus": {"bar": "missed, with an error in a change of 21% (23% among films), against a bar of 11% and 64% for predicting no change", "least_change_taken_as_resolved": "26%"}, "refractive index": {"bar": "missed, with an error in a change of 4.1% among films, against a bar of 3.5% and 19% for predicting no change", "least_change_taken_as_resolved": "7%"}, "dielectric constant κ": {"bar": "missed, with an error in a change of 37% (45% among films), against a bar of 15% and 90% for predicting no change", "least_change_taken_as_resolved": "57%"}, "Tauc gap": {"bar": "missed, with an error in a change of 23%, against a bar of 9% and 39% for predicting no change", "least_change_taken_as_resolved": "26%"}, "mean bond length": {"bar": "missed, with an error in a change of 2.7% among films, against a bar of 2% and 22% for predicting no change", "least_change_taken_as_resolved": "4%"}, "mean coordination number": {"bar": "missed, with an error in a change of 13% (15% among films), against a bar of 10% and 69% for predicting no change", "least_change_taken_as_resolved": "17%"}}}, "atoms_in_the_cell": {"Al": 12, "Mg": 4, "O": 62, "Si": 20}, "density_g_per_cm3": 2.396, "youngs_modulus_gpa": 71.656, "mean_coordination": 4.25, "mean_bond_length_angstrom": 1.742, "formation_energy_ev_per_atom": -3.018, "static_dielectric_constant": 5.394, "refractive_index": 1.508, "tauc_gap_ev": 6.452, "bulk_modulus_gpa": 45.123, "shear_modulus_gpa": 29.003, "electronic_dielectric_constant": 2.247, "hse06_gap_between_levels_at_gamma_ev": 5.672, "failures": [], "structure_from_the_learned_potential": {"cubic_cell_side_angstrom": 11.127, "positions_angstrom": {"Al": [[9.615, 8.743, 2.82], [10.143, 0.416, 1.08], [6.833, 7.637, 2.136], [5.964, 5.828, 4.378], [9.724, 6.363, 1.536], [0.819, 9.188, 5.359], [4.381, 6.003, 6.763], [5.587, 4.353, 2.079], [0.866, 7.106, 10.785], [8.507, 9.415, 8.072], [6.355, 5.492, 11.047], [3.963, 2.934, 0.468]], "Mg": [[2.758, 3.96, 3.178], [3.136, 6.936, 3.752], [8.915, 6.467, 9.62], [6.299, 10.396, 7.152]], "O": [[0.461, 4.134, 6.672], [0.253, 8.856, 6.944], [9.6, 8.321, 8.831], [4.928, 6.845, 8.151], [4.548, 1.605, 10.727], [6.589, 1.337, 3.652], [0.509, 1.747, 8.964], [2.127, 10.302, 5.135], [2.988, 5.062, 6.673], [5.906, 8.768, 1.262], [2.003, 10.136, 2.536], [5.408, 0.147, 1.675], [10.746, 7.257, 2.756], [3.979, 0.509, 3.741], [4.619, 5.136, 3.414], [6.175, 7.572, 3.843], [10.275, 6.589, 11.036], [4.631, 2.64, 2.255], [8.54, 7.647, 1.804], [7.576, 6.368, 7.904], [2.896, 0.633, 8.978], [4.437, 10.139, 10.62], [0.77, 0.24, 0.64], [8.986, 0.896, 2.281], [1.035, 7.586, 9.138], [6.337, 6.036, 1.575], [7.128, 3.57, 2.035], [9.658, 1.184, 10.722], [4.382, 7.104, 5.358], [2.246, 3.283, 4.825], [7.061, 3.765, 7.975], [9.437, 3.174, 9.047], [5.526, 9.635, 5.667], [10.456, 6.34, 7.579], [5.031, 4.349, 0.311], [2.438, 3.472, 1.261], [5.592, 0.35, 8.718], [10.414, 9.501, 4.479], [8.718, 0.517, 4.902], [7.003, 10.68, 10.846], [1.742, 5.675, 3.199], [10.682, 5.858, 4.936], [6.034, 5.285, 6.123], [8.878, 4.706, 6.38], [2.503, 3.172, 9.969], [3.921, 8.923, 3.674], [1.436, 7.706, 4.597], [7.777, 4.711, 10.308], [6.669, 6.987, 10.167], [10.457, 9.809, 1.695], [2.453, 2.606, 7.369], [0.079, 3.376, 10.983], [1.351, 8.508, 0.597], [7.18, 2.081, 9.931], [8.161, 9.367, 3.633], [1.674, 5.579, 11.035], [6.807, 8.823, 8.299], [9.477, 4.82, 2.196], [7.528, 5.27, 3.958], [8.067, 11.086, 8.428], [8.424, 9.516, 6.351], [8.742, 2.921, 3.945]], "Si": [[2.988, 10.346, 3.791], [2.048, 3.772, 6.301], [7.075, 0.526, 9.565], [2.08, 2.038, 8.802], [0.563, 6.526, 3.88], [10.437, 5.212, 6.396], [4.268, 0.383, 9.763], [7.87, 3.402, 9.352], [8.262, 4.17, 3.017], [8.885, 10.036, 4.91], [6.369, 7.312, 8.624], [0.994, 9.903, 1.283], [5.69, 10.158, 0.572], [1.562, 4.007, 11.106], [8.251, 1.416, 3.607], [5.107, 8.486, 4.726], [7.426, 4.996, 6.996], [11.021, 7.82, 8.083], [5.188, 1.18, 2.861], [10.492, 2.309, 9.958]]}}, "structure_relaxed_by_dft": {"cubic_cell_side_angstrom": 11.102, "positions_angstrom": {"Al": [[9.599, 8.711, 2.799], [10.103, 0.413, 1.073], [6.831, 7.618, 2.146], [5.959, 5.819, 4.378], [9.721, 6.335, 1.519], [0.817, 9.167, 5.336], [4.358, 5.993, 6.751], [5.581, 4.344, 2.076], [0.88, 7.094, 10.738], [8.489, 9.398, 8.044], [6.324, 5.506, 11.023], [3.951, 2.936, 0.458]], "Mg": [[2.756, 3.929, 3.175], [3.149, 6.897, 3.746], [8.894, 6.462, 9.595], [6.297, 10.412, 7.128]], "O": [[0.453, 4.109, 6.664], [0.237, 8.833, 6.91], [9.576, 8.306, 8.82], [4.905, 6.824, 8.146], [4.527, 1.593, 10.717], [6.57, 1.346, 3.67], [0.496, 1.749, 8.935], [2.115, 10.29, 5.119], [2.962, 5.059, 6.631], [5.897, 8.739, 1.279], [1.991, 10.11, 2.523], [5.429, 0.154, 1.673], [10.736, 7.234, 2.737], [3.96, 0.52, 3.713], [4.612, 5.127, 3.416], [6.164, 7.556, 3.839], [10.269, 6.565, 10.994], [4.628, 2.646, 2.248], [8.531, 7.609, 1.787], [7.55, 6.361, 7.891], [2.874, 0.611, 8.968], [4.424, 10.105, 10.611], [0.76, 0.267, 0.641], [8.964, 0.903, 2.279], [1.049, 7.564, 9.091], [6.321, 6.024, 1.582], [7.123, 3.556, 2.044], [9.616, 1.173, 10.689], [4.378, 7.108, 5.362], [2.235, 3.24, 4.813], [7.02, 3.762, 7.975], [9.405, 3.182, 9.028], [5.532, 9.643, 5.637], [10.421, 6.319, 7.567], [5.015, 4.351, 0.306], [2.431, 3.464, 1.266], [5.577, 0.352, 8.708], [10.393, 9.463, 4.441], [8.693, 0.497, 4.894], [6.999, 10.632, 10.815], [1.746, 5.645, 3.195], [10.659, 5.846, 4.928], [6.007, 5.271, 6.113], [8.848, 4.684, 6.374], [2.499, 3.154, 9.957], [3.911, 8.909, 3.661], [1.446, 7.685, 4.587], [7.747, 4.716, 10.298], [6.653, 6.998, 10.154], [10.424, 9.785, 1.67], [2.467, 2.602, 7.362], [0.072, 3.364, 10.964], [1.347, 8.502, 0.568], [7.158, 2.076, 9.931], [8.136, 9.331, 3.606], [1.684, 5.568, 11.0], [6.787, 8.816, 8.265], [9.484, 4.797, 2.198], [7.527, 5.273, 3.955], [8.048, 11.072, 8.392], [8.415, 9.461, 6.326], [8.733, 2.915, 3.963]], "Si": [[2.977, 10.329, 3.775], [2.037, 3.751, 6.283], [7.066, 0.524, 9.548], [2.072, 2.023, 8.785], [0.57, 6.506, 3.87], [10.405, 5.19, 6.385], [4.252, 0.373, 9.75], [7.838, 3.401, 9.348], [8.26, 4.16, 3.023], [8.865, 9.994, 4.888], [6.344, 7.313, 8.609], [0.988, 9.892, 1.266], [5.686, 10.124, 0.578], [1.555, 3.996, 11.087], [8.232, 1.414, 3.613], [5.1, 8.483, 4.714], [7.397, 4.985, 6.988], [10.989, 7.802, 8.058], [5.184, 1.187, 2.853], [10.454, 2.306, 9.934]]}}, "run_times": ["melt and quench on the learned potential PET-MAD-S 1.6 (with VASP's single points, to correct its pressure), 6 runs (98 to 103 atoms): 3,724 to 5,582 s each on 4 vCPUs (AMD EPYC, Intel Xeon).", "r²SCAN+rVV10 relaxation in VASP, 6 runs (98 to 103 atoms): 219 to 422 s each on 16 vCPUs (AMD EPYC, Intel Xeon).", "r²SCAN response to a field in VASP, 4 runs (98 to 103 atoms): 1,056 to 1,405 s each on 16 vCPUs (AMD EPYC).", "r²SCAN+rVV10 force constants in VASP, 4 runs (98 to 103 atoms): 372 to 753 s each on 16 vCPUs (AMD EPYC, Intel Xeon).", "r²SCAN+rVV10 elastic constants in VASP, 6 runs (98 to 103 atoms): 585 to 1,108 s each on 16 vCPUs (AMD EPYC, Intel Xeon).", "HSE06 levels in VASP, 4 runs (98 to 103 atoms): 135 to 177 s each on 16 vCPUs (AMD EPYC).", "r²SCAN optical spectrum in VASP, 4 runs (98 to 103 atoms): 294 to 522 s each on 16 vCPUs (AMD EPYC, Intel Xeon).", "r²SCAN response to a field in VASP (again, by damped steps, as the Born charges had missed their sum rule) (98 atoms): 873 s on 16 vCPUs (Intel Xeon)."]}